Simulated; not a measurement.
{"formula": "C15H17N3O3", "space_group": "P-1", "property": "orbital make-up of the electronic states", "method": {"name": "r²SCAN+rVV10, with Löwdin's projections of the states", "program": "our DFT code", "known_error": "In our tests on 61 crystals, our DFT code and VASP agreed within 0.05 eV on a centre and 1 point on a share nine times in ten, but another choice of orbitals often changes a share by 10 to 60% of itself, and typically moves a centre by 0.1 eV, or by 0.3 for an early metal's d and 0.7 for a metal's p."}, "notes": ["Our DFT code projects the states on free atoms' orbitals, made orthogonal by Löwdin's method, and our own script averages over energy, so counts and shares are approximate.", "A shell's centre is the mean energy of the middle 80% of its filled states, over all its element's atoms, and its marks are the means around their 10% and 90% points. Its count includes its share of the bonds, so a formally empty shell has one too.", "Energies are from the valence-band top, and states are counted down to −12 eV. A shell may have gaps between its marks, so its centre is a mean and needn't be a level. Weight in a distant band can pull a mark far out, and the centre too.", "The shares of the highest filled and the lowest empty state are means over any states that are degenerate with them. Those within 0.3 eV can differ, since a flatter band nearby can outweigh that state.", "The rest of the states lies in shells that aren't named, such as most elements' outer s, or in no orbital, as between the atoms.", "The remaining notes are on the crystal's structure and ground state.", "In a crystal of molecules, the gap in r²SCAN+rVV10 was typically 35 to 45% narrower than by G₀W₀ in our tests."], "caution": "Some of these results are doubtful; see the notes after them.", "structure": {"cell": {"a": 7.012, "b": 8.226, "c": 13.179, "alpha": 75.44, "beta": 83.93, "gamma": 67.67}, "sites": [["C", "2i", 0.0037, 0.3985, 0.372], ["C", "2i", 0.0067, 0.3374, 0.2725], ["C", "2i", 0.0462, 0.568, 0.1147], ["C", "2i", 0.0325, 0.2824, 0.9681], ["C", "2i", 0.0822, 0.5036, 0.8169], ["C", "2i", 0.1089, 0.7915, 0.9585], ["C", "2i", 0.1976, 0.7952, 0.2893], ["C", "2i", 0.2013, 0.0931, 0.4838], ["C", "2i", 0.2455, 0.205, 0.9815], ["C", "2i", 0.2947, 0.4237, 0.8313], ["C", "2i", 0.3045, 0.8187, 0.4481], ["C", "2i", 0.3756, 0.2756, 0.9137], ["C", "2i", 0.3807, 0.8532, 0.608], ["C", "2i", 0.3992, 0.7356, 0.5449], ["C", "2i", 0.4343, 0.9095, 0.7679], ["H", "2i", 0.036, 0.8658, 0.8829], ["H", "2i", 0.0341, 0.8571, 0.307], ["H", "2i", 0.0794, 0.7528, 0.7121], ["H", "2i", 0.0984, 0.3376, 0.5208], ["H", "2i", 0.1648, 0.2544, 0.2563], ["H", "2i", 0.1504, 0.8851, 0.9895], ["H", "2i", 0.2124, 0.5038, 0.1248], ["H", "2i", 0.2515, 0.6834, 0.9447], ["H", "2i", 0.2222, 0.6852, 0.2518], ["H", "2i", 0.2536, 0.8958, 0.2392], ["H", "2i", 0.2712, 0.9833, 0.7802], ["H", "2i", 0.3096, 0.0907, 0.0467], ["H", "2i", 0.3954, 0.4797, 0.7784], ["H", "2i", 0.4792, 0.5912, 0.5692], ["H", "2i", 0.5062, 1.0064, 0.7308], ["H", "2i", 0.4593, 0.7839, 0.074], ["H", "2i", 0.4927, 0.1726, 0.1579], ["O", "2i", 0.084, 0.4419, 0.6251], ["O", "2i", 0.3131, 0.7125, 0.3845], ["O", "2i", 0.4633, 0.7831, 0.7042], ["N", "2i", 0.1012, 0.2784, 0.4599], ["N", "2i", 0.2048, 0.9966, 0.416], ["N", "2i", 0.284, 0.0305, 0.5792]], "relaxed_in": "r²SCAN+rVV10", "starting_structure": "a measured one from the Crystallography Open Database"}, "values": {"filled_shells": {"C 2p": {"electrons_per_atom": 2.7, "centre_eV": -4.91, "lower_mark_eV": -8.8, "upper_mark_eV": -1.1}, "H 1s": {"electrons_per_atom": 0.7, "centre_eV": -5.24, "lower_mark_eV": -8.8, "upper_mark_eV": -2.7}, "O 2p": {"electrons_per_atom": 4.3, "centre_eV": -3.97, "lower_mark_eV": -7.7, "upper_mark_eV": -0.9}, "N 2p": {"electrons_per_atom": 3.7, "centre_eV": -4.22, "lower_mark_eV": -10.2, "upper_mark_eV": -0.8}}, "shares_within_0.3_eV_of_the_valence_band_top_percent": {"C 2p": 59, "N 2p": 20, "O 2p": 18, "H 1s": 3, "the rest": 1}, "shares_within_0.3_eV_of_the_conduction_band_bottom_percent": {"C 2p": 66, "O 2p": 16, "N 2p": 11, "H 1s": 3, "the rest": 4}, "shares_of_the_highest_filled_state_percent": {"C 2p": 45, "N 2p": 33, "O 2p": 19, "H 1s": 1, "the rest": 1}, "shares_of_the_lowest_empty_state_percent": {"C 2p": 67, "O 2p": 14, "N 2p": 13, "H 1s": 3, "the rest": 4}}, "ground_state": {"method": "r²SCAN+rVV10", "program": "our DFT code", "energy_above_hull_meV_per_atom": 186, "magnetic_order": "none"}, "notes_on_the_results": {"notes": ["What a shell has below the lowest energy that is counted, as in the 2s bands of N, O and F, is left out, so its count can be short. That limit may run through a band here, so the marks and centres of N 2p may depend on it.", "The remaining notes are on the crystal's structure and ground state.", "Its volume ends 7% smaller than in the measured structure from which it began. The calculation leaves out thermal and zero-point expansion."]}, "run_times": {"this_property": ["Our DFT code, r²SCAN+rVV10 single point with density of states (76 atoms, 48 k-points, 360-point k-mesh for the density of states): 8.5 min on 16 vCPUs (Intel Xeon)."]}}